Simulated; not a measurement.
{"formula": "Ca3ZrSi2O9", "space_group": "P2_1/c", "property": "relaxed structure and ground state", "method": {"name": "RPBE", "program": "dft", "in_general": "The crystal is relaxed with density functional theory in a plane-wave PAW code, using RPBE, a GGA functional, with spin. DFT starts from a learned potential's guess (PET-MAD or PET-OMat) where that lies near the starting structure, and from the starting structure too where the guess goes far. A few collinear magnetic orders are tried wherever a moment survives, and the relaxation keeps the starting symmetry unless such an order lowers it. All this is at 0 K, for perfectly ordered crystals, without zero-point energy, spin–orbit coupling, a Hubbard U or long-range dispersion forces."}, "structure": {"cell": {"a": 7.511, "b": 10.423, "c": 10.628, "beta": 91.31}, "sites": [["Ca", "4e", 0.1189, 0.1742, 0.0882], ["Ca", "4e", 0.363, 0.0768, 0.3858], ["Ca", "4e", 0.3716, 0.6965, 0.4026], ["Zr", "4e", 0.1239, 0.5604, 0.1154], ["Si", "4e", 0.1672, 0.6252, 0.6817], ["Si", "4e", 0.4028, 0.1371, 0.8095], ["O", "4e", 0.0846, 0.0015, 0.2514], ["O", "4e", 0.0935, 0.1097, 0.5096], ["O", "4e", 0.1089, 0.7348, 0.2409], ["O", "4e", 0.1411, 0.6209, 0.53], ["O", "4e", 0.3048, 0.4956, 0.2625], ["O", "4e", 0.3395, 0.6059, 0.0174], ["O", "4e", 0.3584, 0.2338, 0.2256], ["O", "4e", 0.3802, 0.1688, 0.9583], ["O", "4e", 0.3831, 0.6059, 0.725]], "relaxed_in": "RPBE", "starting_structure": "a measured one from the Crystallography Open Database", "before_relaxation": {"space_group": "P2_1/c", "cell": {"a": 7.36, "b": 10.177, "c": 10.451, "beta": 90.87}, "sites": [["Ca", "4e", 0.1198, 0.1744, 0.0884], ["Ca", "4e", 0.3699, 0.0807, 0.3845], ["Ca", "4e", 0.3753, 0.693, 0.4006], ["Zr", "4e", 0.1245, 0.5629, 0.1148], ["Si", "4e", 0.166, 0.624, 0.6811], ["Si", "4e", 0.4, 0.135, 0.8074], ["O", "4e", 0.0825, 0.0033, 0.2541], ["O", "4e", 0.0976, 0.1113, 0.5056], ["O", "4e", 0.1069, 0.7366, 0.2432], ["O", "4e", 0.1391, 0.6206, 0.531], ["O", "4e", 0.3119, 0.501, 0.2603], ["O", "4e", 0.3404, 0.609, 0.0117], ["O", "4e", 0.3557, 0.2356, 0.2253], ["O", "4e", 0.3791, 0.1636, 0.9566], ["O", "4e", 0.3824, 0.6058, 0.7243]]}}, "values": {"volume_Å3_per_atom": 13.86, "density_g_per_cm3": 3.29, "formation_energy_eV_per_atom": -2.962, "band_gap_eV": 4.62, "least_direct_gap_eV": 4.66, "magnetic_order": "none"}, "measured": ["Measured at an unlisted temperature: a = 7.360 Å, b = 10.177 Å, c = 10.451 Å and β = 90.87° (Journal of Solid State Chemistry, 1995; COD 9012205). The relaxed volume is 6.3% larger. In the measured cell, the relaxed fractional coordinates put every atom within 0.08 Å of its measured place."], "notes_on_the_results": {"notes": ["Relaxed Ca₃ZrSi₂O₉: space group P2_1/c, 60 atoms in the primitive cell, 13.86 Å³ per atom, 3.29 g/cm³", "Neighbours: Ca1 has 7 O (6 at 2.36 to 2.60 and 1 at 3.14 Å). Ca2 has 8 O (7 at 2.36 to 2.76 and 1 at 3.10 Å) and 1 Si at 3.11 Å. Ca3 has 7 O at 2.36 to 2.80 Å. Zr has 6 O at 2.00 to 2.26 Å [ZrO₆ octahedron, uneven bonds, angles 78 to 104°]. Si1 and Si2 have 4 O at 1.62 to 1.69 Å [SiO₄ tetrahedron, angles 99 to 116°]. O1 and O3 have 1 Si at 1.64 to 1.65 Å, 1 Zr at 2.22 to 2.26 Å (Si–O–Zr 118 to 142°) and 2 Ca at 2.52 to 2.63 Å. O2 has 2 Zr at 2.11 and 2.14 Å (102° apart) and 2 Ca at 2.41 and 2.46 Å. O4 has 1 Si at 1.62 Å and 3 Ca (2 at 2.36 and 1 at 3.14 Å). O5 has 1 Si at 1.64 Å, 1 Zr at 2.16 Å (Si–O–Zr 139°) and 2 Ca at 2.61 and 3.10 Å. O6 has 1 Zr at 2.00 Å and 3 Ca (1 at 2.37, 1 at 2.41 and 1 at 2.46 Å). O7 has 1 Si at 1.64 Å and 3 Ca (1 at 2.36, 1 at 2.37 and 1 at 2.50 Å). O8 has 1 Si at 1.63 Å and 3 Ca (1 at 2.37, 1 at 2.43 and 1 at 2.76 Å). O9 has 2 Si at 1.69 Å (146° apart) and 2 Ca at 2.57 and 2.80 Å. The shortest Si–Si distance is 3.23 Å, Zr–Zr 3.30 Å, Zr–Si 3.37 Å, Ca–Zr 3.38 Å and Ca–Ca 3.53 Å.", "Formation energy: −2.962 eV per atom, from fcc Ca (space group Fm-3m), hcp Zr (space group P6_3/mmc), Si (space group Fd-3m) and O₂ molecules.", "Magnetism: no moments survive from a start with parallel spins.", "Band gap (RPBE): 4.62 eV, indirect, from a point near k = (0.5, 0.26, 0) to Γ. The least direct gap is 4.66 eV, at a point near k = (0.5, 0.33, 0). Here k is in the reciprocal axes of the conventional cell."]}, "run_times": {"this_calculation": ["The learned potential PET-MAD, first guess at the structure, which DFT may not use (60 atoms): 19 s on 4 vCPUs (AMD EPYC).", "RPBE single point, 2 runs (60 atoms): 13 s (12 k-points, spin-polarised) and 30 s (54 k-points) on 16 vCPUs (AMD EPYC).", "RPBE relaxation (60 atoms, 12 k-points, 9 steps): 17 s on 16 vCPUs (AMD EPYC).", "RPBE single point with band energies, 2 runs (60 atoms, 12 k-points): 16 s (bands at 15 k-points) and 42 s (bands at 60 k-points) on 16 vCPUs (AMD EPYC).", "Together these used 33 vCPU-minutes."]}}